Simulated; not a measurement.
{"formula": "C6H9NO3", "space_group": "Pca2_1", "property": "spin–orbit splittings at the band edges", "method": {"name": "r²SCAN with spin–orbit coupling", "program": "dft", "known_error": "In our tests on 11 semiconductors with no atom heavier than tellurium, r²SCAN's split-off energies were typically 5% under the measured ones (in Carrier and Wei, arXiv:cond-mat/0403409), while its gaps are usually too narrow, and its spin splittings have had only one test against measurement (Sakano et al., arXiv:1205.3005)."}, "notes": ["The bands, and so the gap, were made self-consistent with spin–orbit coupling, with no atom moved.", "Coordinates of k are in the reciprocal axes of the conventional cell.", "The remaining notes are on the crystal's structure and ground state.", "In a crystal of molecules, the gap in r²SCAN+rVV10 was typically 35 to 45% narrower than by G₀W₀ in our tests."], "structure": {"cell": {"a": 8.628, "b": 9.992, "c": 7.579}, "sites": [["C", "4a", -0.0014, 0.1732, 0], ["C", "4a", 0.0041, 0.7969, 0.697], ["C", "4a", 0.0359, 0.3015, 0.8962], ["C", "4a", 0.0487, 0.2754, 0.7008], ["C", "4a", 0.1523, 0.8911, 0.4387], ["C", "4a", 0.1419, 0.5725, 0.2391], ["H", "4a", 0.027, 0.8882, 0.7717], ["H", "4a", 0.0957, 0.1057, 0.9721], ["H", "4a", 0.0957, 0.7255, 0.73], ["H", "4a", 0.1059, 0.244, 0.2423], ["H", "4a", 0.1376, 0.5589, 0.5083], ["H", "4a", 0.1459, 0.343, 0.943], ["H", "4a", 0.153, 0.9114, 0.2968], ["H", "4a", 0.169, 0.9863, 0.5062], ["H", "4a", 0.2512, 0.8268, 0.4685], ["O", "4a", 0.0604, 0.6469, 0.1144], ["O", "4a", 0.1311, 0.2002, 0.6225], ["O", "4a", 0.2471, 0.4989, 0.1935], ["N", "4a", 0.0859, 0.5984, 0.3986]], "relaxed_in": "r²SCAN+rVV10", "starting_structure": "a measured one from the Crystallography Open Database"}, "values": {"r²SCAN_gap_without_the_coupling_eV": 5.06, "r²SCAN_gap_with_the_coupling_eV": 5.06, "valence_top_at": "zone-boundary point k = (0, 0.5, 0)", "conduction_bottom_at": "Γ", "valence_spin_splitting_meV": 0, "valence_spin_splitting_coefficient_α_eV_Å": "under 0.05", "conduction_spin_splitting_meV": 0, "conduction_spin_splitting_coefficient_α_eV_Å": "under 0.05"}, "ground_state": {"method": "r²SCAN+rVV10", "program": "dft", "energy_above_hull_meV_per_atom": 141, "magnetic_order": "none"}, "notes_on_the_results": {"notes": ["Without the coupling, neither edge is a threefold level that lies clear of the other bands, so no split-off energy is given.", "Spins at the valence edge: the band's two branches lie within 1 meV of each other. Near the zone-boundary point k = (0, 0.5, 0) they have no splitting that is linear in k, or one with a coefficient under 0.05 eV Å.", "Spins at the conduction edge: the band's two branches lie within 1 meV of each other. Near Γ they have no splitting that is linear in k, or one with a coefficient under 0.05 eV Å.", "The remaining notes are on the crystal's structure and ground state.", "Its volume ends 8% smaller than in the measured structure from which it began. The calculation leaves out thermal and zero-point expansion."]}, "run_times": {"this_property": ["r²SCAN single point, 2 runs (76 atoms): 12 s (3×3×3 k-mesh) and 15 s (72 k-points) on 16 vCPUs.", "r²SCAN single point with band energies, 3 runs (76 atoms, 3×3×3 k-mesh): from 10 s (bands at 7 k-points) to 27 s (bands at 43 k-points) on 16 vCPUs, summing to 62 s.", "r²SCAN+SOC single point with band energies (76 atoms, 3×3×3 k-mesh, with a search for the band edges over many further k-points): 4.5 min on 16 vCPUs (Intel Xeon).", "Together these used 96 vCPU-minutes."]}}